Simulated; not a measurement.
{"formula": "NbMnCoAl", "space_group": "F-43m", "property": "refractive index and optical absorption", "method": {"name": "r²SCAN by independent particles, moved to HSE06's gap, without excitons, local fields, phonons or spin–orbit coupling", "program": "dft"}, "notes": ["The onsets share the error of HSE06's gap. In our tests on eight compounds of Cr, Fe, Co or Ni without moments, HSE06's gap was always wider than the measured one, by 0.5 to 2.3 eV, about as much as it lay above plain r²SCAN's.", "The remaining notes are on the crystal's structure and ground state.", "r²SCAN puts the magnetic metals Cr, Fe and Co too low in energy beside many of their compounds, so one that has been made can seem unstable, most of all where that element is among its competing phases.", "In an intermetallic compound, boride, carbide or silicide of a transition metal, the gap in r²SCAN can be too wide as well as too narrow."], "caution": "Some of these results are doubtful; see the notes after them.", "values": {"refractive_index_at_long_wavelengths": 5.18, "electronic_permittivity": 26.8, "refractive_index_at_589_nm": 6.33, "abbe_number": null, "onset_of_direct_absorption_at_1_per_μm_eV": 1.21, "onset_above_band_gap_eV": 0.03, "onset_of_direct_absorption_at_10_per_μm_eV": 1.46, "direct_absorption_at_589_nm_per_μm": 56, "efficiency_of_an_ideal_solar_cell_0.5_μm_thick_by_direct_absorption_percent": 32.3}, "structure": {"cell": {"a": 5.909}, "sites": [["Nb", "4a", 0, 0, 0], ["Mn", "4c", 0.25, 0.25, 0.25], ["Co", "4d", 0.75, 0.75, 0.75], ["Al", "4b", 0.5, 0.5, 0.5]], "relaxed_in": "r²SCAN", "starting_structure": "a calculated one from the Open Quantum Materials Database"}, "ground_state": {"method": "r²SCAN", "program": "dft", "energy_above_hull_meV_per_atom": 108, "magnetic_order": "none"}, "notes_on_the_results": {"notes": ["The shift to HSE06's gap, of 0.74 eV, is probably set by d or f levels. It would then be false for the other transitions, and this spectrum far from the real one.", "Every transition is moved up by 0.74 eV, which makes the least direct gap 1.18 eV, as in HSE06. That is also its band gap.", "The transition across r²SCAN's least direct gap, at X, is weak: its Kane energy 2|p|²/m is 0.23 eV, as a mean over polarisations. That is summed over the 2 transitions within about 0.03 eV of the lowest. The first transition at that point whose mean Kane energy is 1 eV or more lies 0.47 eV higher.", "Up to 8 eV, the mean ε₂, smoothed by 0.1 eV, has peaks of 37 at 2.4 eV and 38 at 3.7 eV.", "Light of 589 nm lies above the direct gap, so the index there is the real part of a complex one, which we haven't tested and which can change fast with the wavelength. The index doesn't rise from 656 nm to 486, where it is 6.88 and 4.52, so it has no Abbe number.", "Sunlight (AM1.5G) offers 40.8 mA/cm² above the band gap of 1.18 eV, of which a film 500 nm thick on a mirror, with no reflection at its front, absorbs 39.4. With only the radiative loss of a perfect absorber with that gap, a film's efficiency would be 32.3%. That is as uncertain as the absorption near the edge.", "The shift exceeds the gap that it corrects, so the strength of the absorption near the edge is uncertain."], "on_the_method": {"known_error": "In our test on pyrite, in which so large a shift was set by d levels, this method put the edge of absorption over 1 eV too high."}}, "run_times": {"this_property": ["HSE06 single point with band energies (4 atoms, 7×7×7 k-mesh, bands at 4 k-points): 13 s on 16 vCPUs (AMD EPYC).", "r²SCAN single point with independent-particle optics (4 atoms, 9×9×9 k-mesh, 52 bands, k·p interpolation between the k-points): 23 s on 4 vCPUs (AMD EPYC).", "r²SCAN single point with independent-particle optics (4 atoms, 9×9×9 k-mesh, 1 k-point for the optics, 21 empty bands): 8 s on 4 vCPUs (AMD EPYC).", "Together these used 5.5 vCPU-minutes."]}}